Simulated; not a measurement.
{"formula": "Cr6GaAl", "space_group": "Pm-3", "property": "plasma frequency and Fermi velocity", "method": {"name": "r²SCAN", "program": "The DFT code and BoltzTraP2 26.3.1", "known_error": "In our tests on 28 metals, its plasma frequencies missed the measured ones by 13% in the median and were mostly too high, most of all in the magnets Fe and FeSn, at 1.7 and 2.6 times the measured."}, "notes": ["BoltzTraP2 interpolated the bands from 342 irreducible k-points. The sums over the Fermi surface are at 300 K, without spin–orbit coupling, averaged over magnetic domains. The plasma frequency is Drude's, unscreened. All electrons are taken to have one mean free path λ, which isn't calculated. Correlations that make electrons heavier are left out.", "These are the figures of the magnetic order that is given, and can change much with that order.", "The remaining notes are on the crystal's structure and ground state.", "r²SCAN puts the magnetic metals Cr, Fe and Co too low in energy beside many of their compounds, so one that has been made can seem unstable, most of all where that element is among its competing phases.", "r²SCAN can give a metal moments that are too large, or that the real one lacks, and can choose the wrong order.", "r²SCAN's large moments on Cr made several metals' volumes over 5% too large in our tests."], "caution": "The crystal's structure or ground state is in some doubt; see the notes after the results.", "structure": {"cell": {"a": 4.869}, "sites": [["Cr", "6f", 0.2503, 0, 0.5], ["Ga", "1a", 0, 0, 0], ["Al", "1b", 0.5, 0.5, 0.5]], "relaxed_in": "r²SCAN", "starting_structure": "a guess, made by putting other elements into another crystal's structure, and relaxing or resizing it with learned potentials"}, "values": {"plasma_frequency_eV": 1.9, "rms_fermi_velocity_1e5_m_per_s": 2.31, "resistivity_times_mean_free_path_1e-16_ohm_m2": 32.8}, "ground_state": {"method": "r²SCAN", "program": "dft", "energy_above_hull_meV_per_atom": 106, "magnetic_order": "antiferromagnetic"}, "notes_on_the_results": {"notes": ["On their own k-mesh, these sums have 0.37 states per eV and atom at the Fermi level.", "The remaining notes are on the crystal's structure and ground state.", "In its magnetic order, a distortion strains the crystal by up to 0.4% and shifts atoms by up to 0.09 Å, which is averaged out in the structure that is given."]}, "run_times": {"this_property": ["r²SCAN single point with band energies, 3 runs (8 atoms, 686 k-points, spin-polarised): from 18 s (bands at 120 k-points) to 39 s (bands at 342 k-points) on 16 vCPUs (AMD EPYC), summing to 91 s.", "BoltzTraP2, band interpolation and Boltzmann transport, 2 runs (8 atoms, 8 bands): 4 s (120 irreducible k-points) and 4 s (342 irreducible k-points) on 4 vCPUs (Intel Xeon).", "Together these used 25 vCPU-minutes."]}}